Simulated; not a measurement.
{"formula": "Cs2YbBr4", "space_group": "I4/mmm", "property": "band gap", "method": {"name": "HSE06, without phonons or spin–orbit coupling, but for the values that name the coupling", "program": "dft", "known_error": "In our tests on two compounds of divalent ytterbium, HSE06's gap without spin–orbit coupling was 0.3 and 0.85 eV narrower than the measured one."}, "notes": ["The change that spin–orbit coupling makes to the gap is from HSE06 made self-consistent with it.", "HSE06 puts ytterbium's filled 4f levels too high, so a gap that starts from them is too narrow, and far too narrow with the coupling.", "The remaining notes are on the crystal's structure and ground state.", "r²SCAN binds trivalent Yb too weakly, by about 0.6 eV for each Yb atom beyond its usual error, and divalent YbCl₂ by 0.4, in our tests against measurement.", "r²SCAN puts ytterbium's filled 4f states too high, so the real gap may be much wider than r²SCAN's.", "The ground state's two gaps alone don't show whether spin–orbit coupling has inverted the bands."], "values": {"band_gap_eV": 2.86, "gap_type": "direct", "valence_top_at": "Γ", "conduction_bottom_at": "Γ", "least_direct_gap_eV": 2.86, "band_gap_with_spin_orbit_eV": 2.24, "least_direct_gap_with_spin_orbit_eV": 2.24}, "structure": {"cell": {"a": 5.609, "c": 17.882}, "sites": [["Cs", "4e", 0, 0, 0.3588], ["Yb", "2a", 0, 0, 0], ["Br", "4c", 0, 0.5, 0], ["Br", "4e", 0, 0, 0.1605]], "relaxed_in": "r²SCAN+rVV10", "starting_structure": "a calculated one from the Open Quantum Materials Database"}, "ground_state": {"method": "r²SCAN+rVV10", "program": "dft", "energy_above_hull_meV_per_atom": 8, "band_gap_eV": 0.71, "band_gap_with_spin_orbit_eV": 0.19, "magnetic_order": "none"}, "run_times": {"this_property": ["HSE06 single point with band energies, 2 runs (7 atoms): 37 s (32 k-points, bands at 2 k-points) and 1.7 min (75 k-points, bands at 4 k-points) on 16 vCPUs (Intel Xeon).", "HSE06+SOC single point (7 atoms, 32 k-points): 1.8 min on 16 vCPUs (AMD EPYC).", "Together these used 67 vCPU-minutes."]}}